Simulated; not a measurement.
{"property": "adsorption energy", "adsorbate": "SiMeCl3", "adsorbate_name": "trichloro(methyl)silane", "adsorbate_formula": "CH3Cl3Si", "surface": "bare monoclinic ZrO₂(-111)", "series": ["Adsorption of the methylchlorosilanes on bare monoclinic ZrO₂(-111), changing the number of Cl", "Adsorption of SiMeCl3 on bare oxides, changing the oxide"], "definition": "The energy of the slab with one adsorbate, less those of the relaxed clean slab and the free adsorbate, so that a negative one means binding. It has no zero-point, thermal or spin–orbit term.", "method": "Plane-wave PAW DFT, with a dipole correction and Gaussian smearing of 0.01 eV, extrapolated to none. r²SCAN+rVV10 relaxed the slabs at a cutoff of 570 eV with the Γ point. rev-vdW-DF2, RPBE-D3, HSE06-D3 and ωB97M-V are self-consistent single points on those structures, at 510 eV (570 for ωB97M-V). D3 is the dftd3 library's, with zero damping for RPBE and Becke–Johnson damping for HSE06. The free adsorbate is in a box, at Γ. The DFT code's cutoffs are the middle of a smooth edge, and its single points have its search for lower electronic states. The slab's runs have no spin, and that with the adsorbate was tested for a magnetic state.", "slab": "The slab was cut from the bulk crystal, with 3 trilayers, of which the lowest is held. Its back is bare and relaxed. Its cell has 72 O and 36 Zr, and one adsorbate on one side, which is 0.75 per nm².", "search": "The learned potential PET-MAD with D3 and another learned potential proposed poses from 240 starts and 48 further moves. DFT took a few steps in 12 trials, and went on to relax 5. The search was for the whole molecule, and didn't look for its reactions, whose products may lie much lower. Starts were put in contact, so a barrier may lie between the gas and a structure here.", "known_errors": "Against 25 measured energies of small molecules on bare MgO, TiO₂ and ZnO, r²SCAN+rVV10 passed our check. It missed them by 0.12 eV on average (20% of their mean), always binding too strongly, and changes between like cases by 0.08 eV (23%). The other methods' errors in the energies were 9% in rev-vdW-DF2, 17% in RPBE-D3, 24% in HSE06-D3 and 19% in ωB97M-V. None of those adsorbates had Cl or Si, so this case counts as unchecked. In 76 adsorptions of molecules on silicon and, less often, its oxide and nitride, mostly weak ones, the mean differences from our values corrected to CCSD(T) were 8% (0.05 eV) for r²SCAN+rVV10, 10% for rev-vdW-DF2, 12% for ωB97M-V, 15% for RPBE-D3 and 17% for HSE06-D3. In 70 random cases, two searches that were at least as thorough as this one differed by over 0.05 eV in five (by up to 1.2 eV, or about 50%), and in a sixth only one of them found a minimum with the molecule whole. So a lower structure is missed in a few per cent or more. In 25 cases, 1.3 to 2 times the area moved the energy by 0.02 eV on average (1%), and 0.19 at most. In 27 cases on nine crystalline faces, a slab half as thick again moved it by 0.01 eV on average (1%) and 0.08 at most, but on rutile TiO₂(110) the thickness moved it by up to 0.3 eV (12%).", "adsorption_energy_eV": {"r²SCAN+rVV10": -1.46, "rev-vdW-DF2": -1.18, "RPBE-D3": -0.92, "HSE06-D3": -1.75, "ωB97M-V": -1.6}, "agreement": "The 5 functionals agree on the sign. They span 0.83 eV, or 57% of r²SCAN+rVV10's value.", "lower_product_from_another_start": {"about": "So in r²SCAN+rVV10 the whole adsorbate is at best metastable. The barrier to this wasn't calculated and may be high, and other products may lie lower.", "binding": "It is split into CH3Cl2Si (bonded to the surface's O and Zr) and Cl (bonded to the surface's Zr). Within the adsorbate 1 Si–Cl bond opened.", "energy_from_the_same_zero_eV": {"r²SCAN+rVV10": -2.95, "rev-vdW-DF2": -2.53, "RPBE-D3": -2.17, "HSE06-D3": -3.16, "ωB97M-V": -3.16}}, "log10_of_the_desorption_rate_per_s": {"about": "Only an estimate, which takes the binding energy for the barrier. Its prefactor of 1e16 per second is assumed, and could be off by two or three powers of ten. Each 0.1 eV of error in the energy is about another, and r²SCAN+rVV10 mostly binds too strongly, so the true rate is probably higher, and may lie outside the range. A reaction may come first.", "150 °C": {"r²SCAN+rVV10": -1, "range_over_the_functionals": [-5, 5]}, "300 °C": {"r²SCAN+rVV10": 3, "range_over_the_functionals": [1, 8]}}, "in_r²SCAN+rVV10": {"geometry": {"about": "A bond here is a distance within 0.4 Å of the sum of two covalent radii, or 0.3 Å with H.", "binding": "2 of its Cl are each bonded to 1 Zr of the surface; its Si is bonded to 1 O of the surface.", "bonds_to_the_surface": {"adsorbate Cl (which had bonds to 1 Si) to surface Zr (which had bonds to 6 O)": {"ang": [2.66, 2.78], "bond_index_ICOBI": [0.4, 0.33]}, "adsorbate Si (which had bonds to 1 C and 3 Cl) to surface O (which had bonds to 2 Zr)": {"ang": [1.71], "bond_index_ICOBI": [0.64]}}, "height_of_its_lowest_Cl_over_the_outermost_O_ang": 1.23, "its_most_changed_bonds_free_and_adsorbed_ang": {"Si–Cl": [[2.04, 2.234], [2.04, 2.221], [2.039, 2.174]], "Si–C": [[1.838, 1.867]], "C–H": [[1.091, 1.092], [1.091, 1.09], [1.091, 1.091]]}, "largest_move_in_the_slab_but_for_H_ang": {"O": 0.24}, "shortest_distance_to_its_periodic_images_ang": 8.46}, "parts_of_the_energy_eV": {"straining_the_slab": 1.0, "straining_the_adsorbate": 2.24, "joining_the_two_in_those_shapes": -4.7}, "rVV10's_term_within_the_whole_eV": -0.5, "bader_charges_e": {"net_on_the_adsorbate's_atoms": 0.08, "at_its_closest_bonds_before_and_after": {"adsorbate Si (which had bonds to 1 C and 3 Cl)": [2.99, 3.0], "surface O (which had bonds to 2 Zr)": [-1.21, -1.5], "adsorbate Cl (which had bonds to 1 Si)": [-0.78, -0.73], "surface Zr (which had bonds to 6 O)": [2.65, 2.67]}}, "dipole_of_the_free_adsorbate_debye": 1.95, "shift_of_the_vacuum_level_on_adsorption_eV": 0.85, "structure": {"about": "In Å, from the slab's nearest atom, with z along the outward normal.", "cell_ang": [[11.97, 0.0, 0.0], [-4.981, 11.115, 0.0], [0.0, 0.0, 30.0]], "adsorbate": ["Si 0.21 0.28 1.67", "C 0.85 -1.40 2.14", "H 1.87 -1.30 2.51", "H 0.84 -2.11 1.31", "H 0.26 -1.79 2.97", "Cl 0.30 0.99 3.72", "Cl -1.95 0.84 1.69", "Cl 1.56 1.99 1.17"], "nearest_atoms_of_the_slab": ["O 0.00 0.00 0.00", "Zr -1.75 0.86 -0.97", "O -0.21 -2.56 -1.13", "Zr 1.57 2.99 -1.42", "O 3.59 2.61 -0.77", "O 2.84 -1.01 -0.53", "O -2.83 2.75 -0.57", "Zr 1.04 -0.96 -1.60", "O -0.44 2.43 -1.21", "O -2.87 -1.13 -0.65", "O 1.99 1.00 -2.02", "Zr 0.90 -4.38 -1.50", "Zr 4.06 0.56 -1.23", "O 0.43 4.78 -1.11", "O 2.77 -4.76 -0.62", "O 2.11 -2.79 -2.24"]}}, "orbital_levels_from_the_vacuum_eV": {"about": "A thin slab's edges differ from a thick crystal's, and may be those of either face. An empty level within 1.2 eV of the vacuum is left out.", "r²SCAN+rVV10": {"clean_slab_over_the_whole_zone": {"highest_filled": -6.85, "lowest_empty": -2.74}, "free_adsorbate": {"highest_filled": -8.11}, "with_the_adsorbate_on_the_mesh": {"highest_filled": -7.38, "lowest_empty": -3.55, "shares_of_those_on_the_adsorbate": [0.91, 0.0]}}, "HSE06": {"clean_slab_over_the_whole_zone": {"highest_filled": -7.54, "lowest_empty": -2.34}, "free_adsorbate": {"highest_filled": -8.78}, "with_the_adsorbate_on_the_mesh": {"highest_filled": -8.02, "lowest_empty": -3.17, "shares_of_those_on_the_adsorbate": [0.91, 0.0]}}}, "runs_below": "They are those on the slab with its adsorbate, and any that ran out of memory. The references' had like inputs, and are left out with their warnings. The first steps were stopped after six on purpose, which the DFT code can call a failure.", "run_times": ["relaxations with a learned potential, and not DFT (116 atoms): 35 s on one shared H100.", "search for poses with the learned potential PET-MAD-S 1.6.0 and D3 (116 atoms): 1,271 s on 16 vCPUs (AMD EPYC).", "r²SCAN+rVV10 first steps from several poses in the DFT code, 4 runs (116 atoms): 188 to 507 s each on 8 vCPUs (AMD EPYC).", "r²SCAN+rVV10 relaxation, 5 runs (116 atoms): 157 to 586 s each on 8 vCPUs (AMD EPYC, Intel Xeon).", "r²SCAN+rVV10 single point, 2 runs (116 atoms): 296 to 928 s each on 8 vCPUs (Intel Xeon).", "rev-vdW-DF2 and RPBE single points, 2 runs (116 atoms): 46 to 54 s each on 8 vCPUs (AMD EPYC).", "HSE06 single point, 2 runs (116 atoms): 679 to 1,069 s each on 8 vCPUs (AMD EPYC, Intel Xeon).", "run in the DFT code that needed more memory, 2 runs: 828 to 1,298 s each on 8 vCPUs (AMD EPYC, Intel Xeon).", "ωB97M-V single point, 2 runs (116 atoms): 1,291 to 2,008 s each on 16 vCPUs (AMD EPYC, Intel Xeon)."]}